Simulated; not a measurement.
{"formula": "ZrPO4", "space_group": "Cm", "property": "effective masses", "method": {"name": "r²SCAN without spin–orbit coupling or phonons, as the bare bands' conductivity masses, averaged over each edge's carriers at 300 K", "program": "The DFT code and BoltzTraP2 26.3.1", "known_error": "In our tests against HSE06 with spin–orbit coupling, r²SCAN's mean masses were 8% off for the electrons of 12 semiconductors and 13% off for the holes of nine, which were mostly too light."}, "notes": ["A carrier's mass is the harmonic mean over directions.", "The distance to the next band is the least at one k-point, among the states within 0.1 eV of the edge.", "Coordinates of k are in the reciprocal axes of the conventional cell.", "The remaining notes are on the crystal's structure and ground state.", "The gap in r²SCAN is typically 20 to 30% too narrow, by our tests."], "values": {"electron_mass_mₑ": 1.9, "electron_masses_by_direction_mₑ": {"along b": 1.4, "along a": 1.5, "normal to the ab plane": 4.5}, "electron_density_of_states_mass_mₑ": 3.1, "effective_density_of_conduction_states_at_300_K_per_cm3": 1.4e+20, "conduction_bottom_at": "zone-boundary point k = (0.5, 0.5, −0.5)", "distance_to_the_next_conduction_band_eV": 0.45, "hole_mass_mₑ": 3.0, "hole_masses_by_direction_mₑ": {"at 8° from c": 1.4, "along b": 5.9, "at 8° from the normal to the bc plane": 7.7}, "hole_density_of_states_mass_mₑ": 5.4, "effective_density_of_valence_states_at_300_K_per_cm3": 3.2e+20, "valence_top_at": "near k = (0, 0.4, 0.5)", "distance_to_the_next_valence_band_eV": 0.92}, "structure": {"cell": {"a": 8.565, "b": 6.599, "c": 6.185, "beta": 109.15}, "sites": [["Zr", "2a", 0, 0, 0], ["Zr", "2a", 0.4733, 0, 0.2311], ["P", "2a", 0.5508, 0, 0.7903], ["P", "2a", 0.9175, 0, 0.429], ["O", "2a", 0.0234, 0, 0.6782], ["O", "2a", 0.239, 0, 0.1656], ["O", "2a", 0.7348, 0, 0.3938], ["O", "2a", 0.7423, 0, 0.8785], ["O", "4b", -0.0001, 0.3249, 0.943], ["O", "4b", 0.4681, 0.3206, 0.3028]], "relaxed_in": "r²SCAN", "starting_structure": "a calculated one from the Alexandria database"}, "ground_state": {"method": "r²SCAN", "program": "dft", "energy_above_hull_meV_per_atom": 101, "magnetic_order": "none"}, "run_times": {"this_property": ["r²SCAN single point with band energies, 5 runs (12 atoms, 60 k-points): from 9 s (bands at 114 k-points) to 15 s (bands at 320 k-points) on 16 vCPUs (AMD EPYC), summing to 61 s.", "r²SCAN single point with band energies (12 atoms, 60 k-points, bands at 1 k-point): 9 s on 4 vCPUs (AMD EPYC).", "BoltzTraP2, band interpolation and Boltzmann transport (12 atoms, 3 bands, 633 irreducible k-points): 12 s on 4 vCPUs (AMD EPYC).", "Together these used 18 vCPU-minutes."]}}